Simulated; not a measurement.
{"formula": "Ba2FeSbS5", "space_group": "Pnma", "property": "magnetic ground state among collinear orders", "method": {"name": "r²SCAN+rVV10", "program": "dft", "known_error": "On insulators without a U in our tests, it told rightly whether a magnet has a net moment or is an antiferromagnet in 124 of 135, missed measured ordered moments by 0.4 μB on average, and gave an order to 9 of 22 that really have none."}, "notes": ["The moments are spins alone, and a site's is that within a sphere whose radius is about 0.4 of its atom's shortest bond.", "A label such as S1 counts that element's sites, in the structure's order.", "The values with spin–orbit coupling rest on a further run, with no atom moved and the spins started along c. All the others leave it out.", "Without a U, the gap in r²SCAN+rVV10 of a compound with moments on an open d shell can be several times too narrow."], "caution": "Some of these results are doubtful; see the notes after them.", "structure": {"cell": {"a": 12.098, "b": 8.846, "c": 8.905}, "sites": [["Ba", "8d", 0.1768, 0.0076, 0.1202], ["Fe", "4c", 0.4051, 0.25, 0.3282], ["Sb", "4c", 0.4781, 0.25, 0.9793], ["S", "4c", 0.0063, 0.25, 0.9665], ["S", "4c", 0.2256, 0.25, 0.3843], ["S", "4c", 0.2892, 0.25, 0.8815], ["S", "8d", 0.0544, 0.5489, 0.678]], "relaxed_in": "r²SCAN+rVV10", "starting_structure": "a measured one from the Crystallography Open Database"}, "values": {"magnetic_order": "antiferromagnetic", "kind_of_order_is_decided_in_this_method": true, "net_moment_μB_per_formula_unit": 0.0, "site_moments_μB": {"Fe": [3.46, -3.46], "S1": [0.18, -0.18], "S2": [0.15, -0.15], "S4": [0.12, -0.12]}, "with_spin_orbit": {"sizes_of_spin_moments_μB": {"Fe": 3.46, "S": {"from": 0.0, "to": 0.18}}}, "without_it_on_the_same_k_points": {"sizes_of_spin_moments_μB": {"Fe": 3.46, "S": {"from": 0.0, "to": 0.18}}}, "list_of_orders": [{"order": "the ground state's order (spins opposed in half of the Fe–Fe pairs at 5.85 Å and half at 6.21 Å)", "energy_meV_per_magnetic_atom": -15.8}, {"order": "spins opposed in all of the Fe–Fe pairs at 5.85 Å and half at 6.21 Å", "energy_meV_per_magnetic_atom": -14.6}, {"order": "spins opposed in half of the Fe–Fe pairs at 5.85 Å and all at 6.21 Å", "energy_meV_per_magnetic_atom": -11.8}, {"order": "spins opposed in none of the Fe–Fe pairs at 5.85 Å and half at 6.21 Å", "energy_meV_per_magnetic_atom": -10.5}, {"order": "parallel spins", "energy_meV_per_magnetic_atom": 0}]}, "measured": ["The measured magnetic order is antiferromagnetic, doubling the two longer axes, at 2 K, by neutron diffraction, on a powder (Sheath et al., Inorganic Chemistry, 2024).", "A real order can be non-collinear, or repeat over a longer distance than any of the few arrangements that are calculated."], "ground_state": {"method": "r²SCAN+rVV10", "program": "dft", "energy_above_hull_meV_per_atom": 0}, "notes_on_the_results": {"notes": ["By their coarse meshes of k-points, the list's energies can be several meV off.", "Spins are opposed in half of the Fe–Fe pairs at 5.85 Å and in half at 6.21 Å.", "This is the lowest state found from ten collinear starts. The list's distances and energies, per Fe, are from rougher runs with fewer k-points, on the structure relaxed from parallel spins. With the full k-points, and relaxed only where that promised a gain, this state lies 14.7 meV per Fe below parallel spins. The list leaves out further states, from −10.1 up."]}}